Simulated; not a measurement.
{"formula": "YIrAl5", "space_group": "P4/mmm", "property": "phonon-limited electrical resistivity", "method": {"name": "Harmonic phonons and their coupling to the electrons by linear response in PBEsol, with spin–orbit coupling, and then the Boltzmann equation, whose result our own script scales to the converged plasma energy", "program": "dft", "known_error": "In our tests on 16 heavy metals it gave 0.6 to 1.3 times the measured resistivities, and typically 0.85 times."}, "notes": ["The mesh of phonons stands for a supercell 13 Å wide. The electrons' smearing of 0.4 eV, with which the phonons were calculated, can hide a weak charge-density wave. For the sums over the Fermi surface, the phonons and their coupling were interpolated onto a much denser mesh.", "The resistivity that is given without an axis is the inverse of the conductivity's mean over directions, the mean free path is a mean too, and the plasma energy a root mean square.", "The mean free path isn't scaled to the converged plasma energy, and its convergence with the mesh for the Fermi surface wasn't checked. With an eighth of the points on the mesh for the Fermi surface, the resistivity comes out within 1%, and the wire's differs by under 1%. The full mesh's density of states is within 3% of the converged one. The phonons' own mesh wasn't refined. At q = (0.5, 0, 0), q = (0.5, 0, 0.5), q = (0.5, 0.5, 0) and q = (0.5, 0.5, 0.5) in the reciprocal axes of the cell that is given, where a distortion would double the primitive cell, the phonons are merely interpolated, so an instability there could be missed.", "In our tests on 19 superconductors, which were without spin–orbit coupling, λ in PBEsol missed the value inferred from experiment by a factor of 1.4 on average.", "It's in PBEsol since we don't run r²SCAN's linear response with spin–orbit coupling."], "caution": "Some of these results are doubtful; see the notes after them.", "structure": {"cell": {"a": 4.282, "c": 6.9}, "sites": [["Y", "1a", 0, 0, 0], ["Ir", "1b", 0, 0, 0.5], ["Al", "1c", 0.5, 0.5, 0], ["Al", "4i", 0, 0.5, 0.3061]], "relaxed_in": "r²SCAN", "starting_structure": "a calculated one from the Alexandria database"}, "values": {"resistivity_300K_microohm_cm": 13, "resistivity_by_axis_300K_microohm_cm": {"a": 11, "c": 26}, "resistivity_rise_300K_percent_per_K": 0.38, "resistivity_77K_microohm_cm": 1.7, "resistivity_of_8nm_wire_along_best_of_three_axes_300K_microohm_cm": 23, "current_weighted_mean_free_path_300K_nm": 14, "drude_lifetime_300K_fs": 18, "electronic_thermal_conductivity_by_wiedemann_franz_300K_W_per_m_K": 55, "plasma_energy_eV": 4.6, "plasma_energy_by_axis_eV": {"a": 5.1, "c": 3.2}, "root_mean_square_fermi_speed_1e6_m_per_s": 0.75, "states_of_both_spins_at_fermi_level_per_eV_per_atom": 0.25, "electron_phonon_coupling_lambda": 0.25, "transport_electron_phonon_coupling": 0.25, "phonon_energy_below_which_half_of_the_transport_coupling_lies_meV": 20, "phonon_energy_below_which_half_of_the_resistivity_at_77K_lies_meV": 16}, "ground_state": {"method": "r²SCAN", "program": "dft", "energy_above_hull_meV_per_atom": 25, "magnetic_order": "none"}, "notes_on_the_results": {"notes": ["The values aren't for the structure given, but for the one to which it relaxes again in PBEsol without spin–orbit coupling, where its volume is 1.2% smaller.", "In μΩ cm, the resistivity is 1207 times the transport coupling, λ_tr, over the square of the plasma energy in eV, times 0.93 for how fully 300 K excites the phonons, and times 0.99 for the rest: the current favours the states that scatter least, and the bands change within kT of the Fermi level. The rise with temperature and the value at 77 K are by Ziman's formula, which at 77 K lay 10 to 80% above the full Boltzmann equation in our tests.", "The wire is a square one along a, the best of three directions at right angles, whose walls scatter every electron diffusely. Wires in other directions may differ: in our two tests on cubic metals, they gave up to 7% more in NiAl, and about twice as much in ReO₃."]}, "run_times": {"this_property": ["PBEsol single point, 2 runs (7 atoms): 5 s (72 k-points) and 10 s (640 k-points) on 4 vCPUs (Intel Xeon).", "PBEsol relaxation (7 atoms, 294 k-points, 5 steps): 16 s on 4 vCPUs (Intel Xeon).", "PBEsol+SOC DFPT electron–phonon coupling with its ground state, Boltzmann resistivity and Eliashberg equations (7 atoms, 486 k-points, 18-point q-mesh, 9,216-point fine k- and q-mesh): 15 min on 60 vCPUs (Intel Xeon).", "Together these used 15 vCPU-hours."]}}